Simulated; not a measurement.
{"formula": "CdBeTe2", "space_group": "I-42d", "property": "point defect", "of": {"defect": "Li on Cd's site"}, "method": {"name": "HSE06 supercell at one k-point, with the atoms held where r²SCAN+rVV10 left them after a search in PBEsol, and corrected for its size", "program": "VASP 6.6.1, with our DFT code for the band gap and the permittivities, and pydefect 0.10.1 for the correction"}, "notes": ["Charges from +1 to −1 were calculated, in a supercell of 48 atoms whose images lie 11.4 Å apart. There, at one mean-value k-point, away from Γ, VASP relaxed seven defect structures with PBEsol, and then, with r²SCAN+rVV10, the best at each charge that the defect held. A relaxation stops, often at its first step in the second functional, once it is predicted to gain under 4 meV more in the first or 8 meV in the second, and that gain is counted. One that runs out of steps may have up to 50 meV left. The size correction (after Kumagai and Oba) uses a static permittivity of 9.6 to 10.0 by axis.", "Only the nearest neighbours are listed, so longer bonds may be left out.", "The remaining notes are on the crystal's structure and ground state.", "The gap in r²SCAN+rVV10 is typically 20 to 30% too narrow, by our tests.", "With spin–orbit coupling a gap in r²SCAN+rVV10 is usually too narrow, so it needn't be nearer the real one than the gap without."], "caution": "Some of these results are doubtful; see the notes after them.", "values": {"host_band_gap_eV": 2.73, "stable_charges": [0, -1], "transition_levels": [{"charges": "0/-1", "above_valence_band_eV": 0.06, "below_conduction_band_eV": 2.68, "kind": "shallow acceptor"}]}, "structure": {"cell": {"a": 6.141, "c": 11.774}, "sites": [["Cd", "4a", 0, 0, 0], ["Be", "4b", 0, 0, 0.5], ["Te", "8d", 0.3002, 0.25, 0.125]], "relaxed_in": "r²SCAN+rVV10", "starting_structure": "a calculated one from the Alexandria database"}, "ground_state": {"method": "r²SCAN+rVV10", "program": "our DFT code", "energy_above_hull_meV_per_atom": 18, "magnetic_order": "none"}, "notes_on_the_results": {"notes": ["VASP then ran HSE06 on two of the defect's structures and on the perfect cell, with the atoms held. Those are the states that were stable in r²SCAN or might become so, and the hybrid hasn't tested any other charge. The valence-band top is the perfect cell's highest level, moved by r²SCAN's step from its k-point to the true top, and the gap of 2.7 eV is HSE06's by our DFT code. These values leave out spin–orbit coupling, which narrows the ground state's gap by 0.26 eV.", "As the Fermi level rises through the gap, the defect's charge goes from 0 to −1. (0/−1) is shallow: no deeper state of its hole was found, and a hydrogen-like model with a calculated band mass of 0.41 free-electron masses binds it by roughly 0.056 eV. No positive state was found to be stable in the gap.", "Counting from the valence-band top, the study from r²SCAN+rVV10's energies, in the same gap, has (0/−1) shallow, about 0.056 eV from the valence-band top by a hydrogen-like model.", "At a charge of −1, it has 4 Te at 2.73 Å, where Cd had 4 Te at 2.81 Å.", "In HSE06 some of the charge is in a band at a charge of 0, so that state is left out.", "These further numbers aren't settled. A state at a charge of 0 isn't counted, since some of the charge is in a band. If it is counted, then by HSE06's own states, at 0 and −1, (0/−1) lies 0.12 eV above the valence-band top. The energy of so spread a hole depends on the cell. At its one k-point, the perfect crystal's highest filled level lies 0.20 eV below the valence-band top, and the hole gains up to 0.10 eV by exchange with itself.", "A shallow level's depth isn't the hybrid's own, since the model takes its mass and permittivity from the study in r²SCAN. HSE06 often makes so wide a gap too narrow, by a few tenths of an eV or, in the widest, by over 2 eV, so levels may lie further from one edge or both than is given, and one just inside the true gap may be missed."], "on_the_method": {"known_error": "Only two deep acceptors' levels were checked, which were 0.06 and 0.13 eV deeper than measured."}}, "run_times": {"this_property": ["Our DFT code, r²SCAN single point, 2 runs (8 atoms): 7 s (75 k-points) and 13 s (200 k-points) on 4 vCPUs (AMD EPYC).", "Our DFT code, r²SCAN single point with band energies, 3 runs (8 atoms, 75 k-points): from 10 s (bands at 9 k-points) to 19 s (bands at 49 k-points) on 4 vCPUs (AMD EPYC), summing to 39 s.", "Our DFT code, HSE06 single point with band energies (8 atoms, 75 k-points, bands at 3 k-points): 84 s on 16 vCPUs (AMD EPYC).", "Our DFT code, r²SCAN single point with band energies (8 atoms, 5×5×5 k-mesh, bands at 4 k-points): 8 s on 4 vCPUs (AMD EPYC).", "Our DFT code, r²SCAN DFPT Γ-point phonons, permittivity and Born charges with their ground state (8 atoms, 75 k-points, further k-points of its own for the field's response): 38 s on 16 vCPUs (AMD EPYC).", "pydefect, finite-size charge corrections, 7 runs: 2 s each on 4 vCPUs (Intel Xeon), summing to 14 s.", "Its runs, timed or not, include those on the perfect crystal, and the semilocal search for the defect's structures."]}}